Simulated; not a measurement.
{"formula": "NbNiRuRh", "space_group": "Pmmm", "property": "magnetic moments under pressure", "method": {"name": "r²SCAN, from cells of slightly less and more volume with the shape and atoms relaxed, at 0 K", "program": "dft", "known_error": "In our tests of r²SCAN on three strongly magnetic metals, the net moment's fall with pressure was within 12% of the measured one in two of them, but three times too small in YFe₂, and in 29 crystals whose d ln m/d ln V was 1 or more, another meta-GGA found no magnetic order in half, and typically differed by a factor of two in the rest."}, "caution": "The crystal's structure or ground state is in some doubt; see the notes after the results.", "values": {"log_moment_slope_with_log_volume": 18.2, "hydrostatic_bulk_modulus_GPa": 259}, "structure": {"cell": {"a": 3.678, "b": 3.819, "c": 3.904}, "sites": [["Nb", "1a", 0, 0, 0], ["Ni", "1g", 0, 0.5, 0.5], ["Ru", "1f", 0.5, 0.5, 0], ["Rh", "1d", 0.5, 0, 0.5]], "relaxed_in": "r²SCAN", "starting_structure": "a calculated one from the Alexandria database"}, "ground_state": {"method": "r²SCAN", "program": "dft", "energy_above_hull_meV_per_atom": 14, "magnetic_order": "ferromagnetic", "kind_of_order_is_decided_in_this_method": false}, "notes_on_the_results": {"notes": ["With 2% less and more volume (steps of 0.02 in ln V), and the shape and atoms relaxed, in the same magnetic order, the pressure changes by +5.42 and −4.94 GPa, which is a bulk modulus of 259 GPa. Each 1% of volume changes a by 0.33%, b by 0.36% and c by 0.31%.", "The integral of the spin density's size, which is 0.09 μB per atom, changes by −40.29% when squeezed and by +32.36% when stretched, so d ln m/d ln V is 18.16. The net moment changes by −0.093 and +0.072 μB per formula unit.", "The remaining notes are on the crystal's structure and ground state.", "The magnetic order is undecided, since the lowest states are too close to rank with confidence. DFT often gives a metal weak moments that the real one lacks, so this one's may not be real."]}, "run_times": {"this_property": ["r²SCAN relaxation in a fixed cell, 9 runs (4 atoms, 3,744 k-points, spin-polarised, 1 step): 12 to 26 s each on 16 vCPUs, summing to 2.6 min."]}}